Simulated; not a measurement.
{"formula": "C24H36N2NiO8", "space_group": "P1", "property": "Bader charges", "method": {"name": "r²SCAN+rVV10, with Bader's analysis of the density", "program": "our DFT code", "known_error": "In our tests on over 100 crystals, our DFT code's and VASP's mean charges of an element differed by 0.01 e in the median, and by about 0.3 e at most, in perchlorates, where our DFT code's match a calculation with all the electrons."}, "notes": ["Sites are numbered by element in the order of the structure's list, and are given only where an element's atoms differ by 0.05 e or more.", "A Bader charge is not an oxidation state: in a salt it's usually smaller, and in an alloy it also counts how the atoms share the space.", "Our own script averages the atoms' charges, and gives any maximum of the density on a bond between two like atoms of a non-metal or metalloid to those atoms.", "The remaining notes are on the crystal's structure and ground state.", "Without a U, the gap in r²SCAN+rVV10 of a compound with moments on an open d shell can be several times too narrow.", "r²SCAN+rVV10 can choose the wrong magnetic order, or give one to a crystal that really has none."], "caution": "The crystal's structure or ground state is in some doubt; see the notes after the results.", "values": {"mean_charges_e": {"N": -1.06, "H": 0.15, "Ni": 1.27, "C": 0.23, "O": -1.24}, "charges_of_unlike_sites_e": {"H1": 0.03, "H2": 0.04, "H3": 0.04, "H4": 0.06, "H5": 0.04, "H6": 0.03, "H7": 0.04, "H8": 0.02, "H9": 0.08, "H10": 0.05, "H11": 0.64, "H12": 0.03, "H13": 0.05, "H14": 0.03, "H15": 0.08, "H16": 0.09, "H17": 0.05, "H18": 0.06, "H19": 0.59, "H20": 0.04, "H21": 0.61, "H22": 0.07, "H23": 0.61, "H24": 0.61, "H25": 0.09, "H26": 0.05, "H27": 0.1, "H28": 0.04, "H29": 0.65, "H30": 0.03, "H31": 0.03, "H32": 0.05, "H33": 0.08, "H34": 0.09, "H35": 0.03, "H36": 0.03, "C1": 0.29, "C2": -0.06, "C3": -0.05, "C4": 0.3, "C5": 0.51, "C6": -0.05, "C7": 0.3, "C8": 0.3, "C9": -0.04, "C10": -0.03, "C11": -0.04, "C12": -0.07, "C13": -0.04, "C14": 0.28, "C15": 1.72, "C16": -0.07, "C17": -0.06, "C18": 1.71, "C19": -0.07, "C20": 0.28, "C21": -0.04, "C22": -0.04, "C23": -0.04, "C24": 0.49, "O1": -1.18, "O2": -1.25, "O3": -1.29, "O4": -1.21, "O5": -1.28, "O6": -1.26, "O7": -1.25, "O8": -1.18}, "mean_basin_volumes_Å3": {"N": 8.5, "H": 5.6, "Ni": 9.1, "C": 9.2, "O": 16.4}}, "structure": {"cell": {"a": 7.108, "b": 8.546, "c": 10.73, "alpha": 70.83, "beta": 83, "gamma": 84.66}, "sites": [["N", "1a", -0.0085, -0.0081, 0.0009], ["N", "1a", 0.2374, 0.4364, 0.7627], ["H", "1a", -0.0101, 0.8543, 0.2052], ["H", "1a", 0.0471, 0.6187, 0.8077], ["H", "1a", 0.1719, 0.6262, 0.5859], ["H", "1a", 0.1691, 0.8482, 0.9041], ["H", "1a", 0.2098, 0.5222, 0.9266], ["H", "1a", 0.2404, 0.4682, 0.4323], ["H", "1a", 0.2884, 0.6725, 0.7728], ["H", "1a", 0.266, 0.7271, 0.1101], ["H", "1a", 0.2856, 0.9495, 0.6654], ["H", "1a", 0.2891, 0.2834, 0.5604], ["H", "1a", 0.342, 0.1931, 0.0698], ["H", "1a", 0.341, 0.8294, 0.2114], ["H", "1a", 0.3713, 0.9197, 0.0358], ["H", "1a", 0.4415, 0.4506, 0.5158], ["H", "1a", 0.4428, 0.1379, 0.2483], ["H", "1a", 0.4846, 0.394, 0.8572], ["H", "1a", 0.5225, 0.0648, 0.4784], ["H", "1a", 0.5288, 0.4683, 0.6837], ["H", "1a", 0.548, 0.5174, 0.024], ["H", "1a", 0.5849, 0.8138, 0.3472], ["H", "1a", 0.6337, 0.7501, 0.8187], ["H", "1a", 0.6331, 0.6513, 0.1886], ["H", "1a", 0.6369, 0.9356, 0.7334], ["H", "1a", 0.7468, 0.5158, 0.9626], ["H", "1a", 0.7103, 0.9982, 0.9571], ["H", "1a", 0.731, 0.955, 0.1269], ["H", "1a", 0.7372, 0.7135, 0.5558], ["H", "1a", 0.8224, 0.3861, 0.246], ["H", "1a", 0.8437, 0.2257, 0.7156], ["H", "1a", 0.8843, 0.4964, 0.7135], ["H", "1a", 0.8817, 0.9718, 0.3928], ["H", "1a", 0.9428, 0.9082, 0.8455], ["H", "1a", 0.9727, 0.2835, 0.4572], ["H", "1a", 0.9601, 0.9008, 0.6216], ["H", "1a", 0.9533, 0.1552, 0.1693], ["H", "1a", 0.9633, 0.7467, 0.9985], ["Ni", "1a", 0.104, 0.2191, 0.8799], ["C", "1a", 0.019, 0.8648, 0.934], ["C", "1a", 0.0235, 0.9906, 0.4112], ["C", "1a", 0.0683, 0.9504, 0.5409], ["C", "1a", 0.0838, 0.9383, 0.1283], ["C", "1a", 0.0956, 0.095, 0.1673], ["C", "1a", 0.157, 0.0573, 0.3042], ["C", "1a", 0.172, 0.4905, 0.6252], ["C", "1a", 0.1937, 0.5712, 0.8207], ["C", "1a", 0.2488, 0.9765, 0.5652], ["C", "1a", 0.2774, 0.8489, 0.1195], ["C", "1a", 0.2945, 0.4177, 0.5293], ["C", "1a", 0.3372, 0.0839, 0.3293], ["C", "1a", 0.3825, 0.0428, 0.4593], ["C", "1a", 0.4411, 0.3863, 0.7653], ["C", "1a", 0.4783, 0.2057, 0.7715], ["C", "1a", 0.6734, 0.6993, 0.3688], ["C", "1a", 0.6974, 0.6081, 0.2813], ["C", "1a", 0.7344, 0.2115, 0.0092], ["C", "1a", 0.7592, 0.6431, 0.4866], ["C", "1a", 0.7866, 0.0296, 0.0274], ["C", "1a", 0.8052, 0.4583, 0.3136], ["C", "1a", 0.87, 0.4944, 0.5179], ["C", "1a", 0.8904, 0.401, 0.4315], ["C", "1a", 0.9662, 0.4397, 0.6441], ["O", "1a", 0.2042, 0.2121, 0.0629], ["O", "1a", 0.3427, 0.1111, 0.8195], ["O", "1a", 0.5711, 0.2492, 0.052], ["O", "1a", 0.6466, 0.5937, 0.9816], ["O", "1a", 0.6404, 0.1552, 0.7354], ["O", "1a", 0.6544, 0.8236, 0.7277], ["O", "1a", 0.8574, 0.3169, 0.9493], ["O", "1a", 0.976, 0.2626, 0.7047]], "relaxed_in": "r²SCAN+rVV10", "starting_structure": "a measured one from the Crystallography Open Database"}, "ground_state": {"method": "r²SCAN+rVV10", "program": "our DFT code", "energy_above_hull_meV_per_atom": 135, "magnetic_order": "ferromagnetic", "kind_of_order_is_decided_in_this_method": false}, "notes_on_the_results": {"notes": ["The basins leave out 5% of the cell, where the density is under 0.001 electrons per bohr³.", "The remaining notes are on the crystal's structure and ground state.", "Its volume ends 7% smaller than in the measured structure from which it began. The calculation leaves out thermal and zero-point expansion.", "The magnetic order is undecided, since the lowest states are too close to rank with confidence. The spins lie 7.1 Å or more apart and hardly couple, so they would be paramagnetic at all but the lowest temperatures."]}, "run_times": {"this_property": ["Our DFT code, r²SCAN+rVV10 single point with Bader charges (71 atoms, 72 k-points, spin-polarised): 4.3 min on 16 vCPUs (Intel Xeon)."]}}